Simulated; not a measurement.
{"formula": "BiNiO3", "space_group": "P2_1/m", "property": "effective masses", "method": {"name": "r²SCAN+U without spin–orbit coupling or phonons, as the bare bands' conductivity masses, averaged over each edge's carriers at 300 K", "program": "The DFT code and BoltzTraP2 26.3.1"}, "notes": ["A carrier's mass is the harmonic mean over directions.", "The distance to the next band is the least at one k-point, among the states within 0.1 eV of the edge.", "The moments are held in their order, which a real crystal may have lost at 300 K. Another order, even of nearly the same energy, can halve or double a heavy mass.", "These masses can depend strongly on the U, and with the same U two codes differed by a quarter in one of our tests. Real carriers in such a crystal may hop as small polarons, which are left out.", "Coordinates of k are in the reciprocal axes of the conventional cell.", "The remaining notes are on the crystal's structure and ground state.", "In our tests on oxides of divalent Mn or Ni, the gap in r²SCAN with a U was mostly too narrow, by up to 1.8 eV.", "r²SCAN+U can choose the wrong magnetic order, or give one to a crystal that really has none."], "caution": "Some of these results are doubtful; see the notes after them.", "structure": {"cell": {"a": 5.318, "b": 7.748, "c": 5.621, "beta": 90.49}, "sites": [["Bi", "2e", 0.0173, 0.25, 0.449], ["Bi", "2e", 0.4704, 0.25, 0.9333], ["Ni", "2a", 0, 0, 0], ["Ni", "2d", 0.5, 0, 0.5], ["O", "2e", 0.6121, 0.25, 0.5728], ["O", "2e", 0.8515, 0.25, 0.0304], ["O", "4f", 0.199, 0.0685, 0.7061], ["O", "4f", 0.3207, 0.0668, 0.1816]], "relaxed_in": "r²SCAN+U (U = 2.4 eV on Ni)", "starting_structure": "a calculated one from the Materials Project"}, "values": {"electron_mass_mₑ": 2.8, "electron_masses_by_direction_mₑ": {"at 7° from c": 1.7, "at 7° from the normal to the bc plane": 3.3, "along b": 5.9}, "electron_density_of_states_mass_mₑ": 5.3, "effective_density_of_conduction_states_at_300_K_per_cm3": 3e+20, "conduction_bottom_at": "near k = (0.4, 0.17, 0.04)", "distance_to_the_next_conduction_band_of_its_spin_eV": 0.01, "hole_mass_mₑ": 3.8, "hole_masses_by_direction_mₑ": {"at 15° from the normal to the bc plane": 2.9, "at 15° from c": 3.9, "along b": 5.1}, "hole_density_of_states_mass_mₑ": 6.8, "effective_density_of_valence_states_at_300_K_per_cm3": 4.5e+20, "valence_top_at": "zone-boundary point k = (0.5, 0, 0)", "distance_to_the_next_valence_band_of_its_spin_eV": 0.01}, "ground_state": {"method": "r²SCAN+U", "program": "dft", "energy_above_hull_meV_per_atom": 33, "magnetic_order": "antiferromagnetic"}, "notes_on_the_results": {"notes": ["HSE06 puts the conduction bottom at zone-boundary point k = (0, 0, 0.5), so the electrons' masses may differ from these.", "The gap of these bands, 0.81 eV, is well under HSE06's, 1.49, but HSE06 can overstate the gaps of such compounds, so either may be the nearer."], "on_the_method": {"known_error": "We have no test on magnets or on bands as narrow as its holes', whose masses depend strongly on the functional and the U, and whose real carriers often hop as small polarons."}}, "run_times": {"this_property": ["r²SCAN+U single point with band energies, 6 runs (20 atoms, 168 k-points, spin-polarised): from 35 s (bands at 1 k-point) to 73 s (bands at 320 k-points) on 16 vCPUs (AMD EPYC), summing to 5.5 min.", "BoltzTraP2, band interpolation and Boltzmann transport (20 atoms, 10 bands, 634 irreducible k-points): 18 s on 4 vCPUs (AMD EPYC).", "Together these used 89 vCPU-minutes."]}}